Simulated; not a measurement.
{"formula": "Zr2Ru3Bi2", "space_group": "R3m", "property": "refractive index and optical absorption", "method": {"name": "r²SCAN by independent particles, moved to HSE06's gap, without excitons, local fields, phonons or spin–orbit coupling", "program": "dft", "known_error": "In our tests on 54 crystals with direct gaps over 1.2 eV, it missed the refractive index measured below the gap by 3% on average, while Abbe numbers were about a quarter too high, and absorption near the edge was often only half the measured."}, "notes": ["If p, d or f levels of Bi form a band edge, spin–orbit coupling mixes them, which can brighten a weak or forbidden transition, though not one that parity forbids, and can shrink the spread between polarisations.", "The onsets share the error of HSE06's gap. In our tests on 13 compounds of Ru, Rh or Os without moments, to which it gave under 2.3 eV, HSE06's gap was always wider than the measured one, by 0.35 eV on average.", "The remaining notes are on the crystal's structure and ground state.", "Without spin–orbit coupling, the gap in r²SCAN of a compound of Pb, Bi or Po can be far wider than the real one, as it is in PbTe and Bi₂Te₃."], "values": {"refractive_index_at_long_wavelengths": 5.04, "electronic_permittivity": 25.4, "refractive_index_at_589_nm": 4.18, "refractive_index_at_589_nm_by_polarisation": {"across c": 4.29, "along c": 3.97}, "birefringence_at_long_wavelengths": 0.11, "birefringence_at_589_nm": 0.321, "abbe_number": null, "onset_of_direct_absorption_at_1_per_μm_eV": 0.73, "onset_above_band_gap_eV": 0.1, "onset_of_direct_absorption_at_10_per_μm_eV": 1.37, "direct_absorption_at_589_nm_per_μm": 45, "efficiency_of_an_ideal_solar_cell_0.5_μm_thick_by_direct_absorption_percent": 19.1}, "structure": {"cell": {"a": 4.583, "c": 22.302}, "sites": [["Zr", "3a", 0, 0, 0], ["Zr", "3a", 0, 0, 0.4941], ["Ru", "3a", 0, 0, 0.1258], ["Ru", "3a", 0, 0, 0.619], ["Ru", "3a", 0, 0, 0.8737], ["Bi", "3a", 0, 0, 0.253], ["Bi", "3a", 0, 0, 0.7439]], "relaxed_in": "r²SCAN", "starting_structure": "a calculated one from the Open Quantum Materials Database"}, "ground_state": {"method": "r²SCAN", "program": "dft", "energy_above_hull_meV_per_atom": 31, "magnetic_order": "none"}, "notes_on_the_results": {"notes": ["Every transition is moved up by 0.26 eV, which makes the least direct gap 0.64 eV, as in HSE06. That is also its band gap.", "The transition across r²SCAN's least direct gap, at Γ, is weak: its Kane energy 2|p|²/m is 0.06 eV, as a mean over polarisations (0.00 across c and 0.17 along c). The first transition at that point whose mean Kane energy is 1 eV or more lies 0.43 eV higher.", "Some polarisation reaches 1 per μm at 0.70 eV, and at 0.96 eV all of them do, a spread of 0.25 eV. By axis, it is first reached at 0.70 eV across c and 0.96 eV along c.", "Up to 8 eV, the mean ε₂, smoothed by 0.1 eV, has peaks of 35 at 1.9 eV and 27 at 2.5 eV.", "Light of 589 nm lies above the direct gap, so the index there is the real part of a complex one, which we haven't tested and which can change fast with the wavelength. The mean index doesn't rise from 656 nm to 486, where it is 5.64 and 4.49, so it has no Abbe number.", "Sunlight (AM1.5G) offers 61.2 mA/cm² above the band gap of 0.64 eV, of which a film 500 nm thick on a mirror, with no reflection at its front, absorbs 57.4. With only the radiative loss of a perfect absorber with that gap, a film's efficiency would be 19.1%."]}, "run_times": {"this_property": ["HSE06 single point with band energies (7 atoms, 108 k-points, bands at 4 k-points): 34 s on 16 vCPUs (AMD EPYC).", "r²SCAN single point with independent-particle optics (7 atoms, 256 k-points, 103 bands, k·p interpolation between the k-points): 66 s on 4 vCPUs (AMD EPYC).", "r²SCAN single point with independent-particle optics (7 atoms, 256 k-points, 1 k-point for the optics, 35 empty bands): 23 s on 4 vCPUs (AMD EPYC).", "Together these used 15 vCPU-minutes."]}}